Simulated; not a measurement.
{"formula": "EuRh3C", "space_group": "Pm-3m", "property": "magnetic moments under pressure", "method": {"name": "r²SCAN, from cells of slightly less and more volume with the shape and atoms relaxed, at 0 K", "program": "dft", "known_error": "In our tests of r²SCAN on three strongly magnetic metals, the net moment's fall with pressure was within 12% of the measured one in two of them, but three times too small in YFe₂, and in 29 crystals whose d ln m/d ln V was 1 or more, another meta-GGA found no magnetic order in half, and typically differed by a factor of two in the rest."}, "notes": ["The remaining notes are on the crystal's structure and ground state.", "r²SCAN puts Eu's filled 4f levels too high, which narrows the gap of a compound of divalent Eu or closes it, and its volume can be 5% too small. It also binds trivalent Eu too weakly, by about 0.6 eV for each Eu atom beyond its usual error, in our test against measurement.", "r²SCAN can choose the wrong magnetic order in a metal."], "values": {"log_moment_slope_with_log_volume": 0.07, "hydrostatic_bulk_modulus_GPa": 192}, "structure": {"cell": {"a": 4.184}, "sites": [["Eu", "1a", 0, 0, 0], ["Rh", "3c", 0, 0.5, 0.5], ["C", "1b", 0.5, 0.5, 0.5]], "relaxed_in": "r²SCAN", "starting_structure": "a calculated one from the Materials Project"}, "ground_state": {"method": "r²SCAN", "program": "dft", "energy_above_hull_meV_per_atom": 24, "magnetic_order": "antiferromagnetic"}, "notes_on_the_results": {"notes": ["With 2% less and more volume (steps of 0.02 in ln V), and the shape and atoms relaxed, in the same magnetic order, the pressure changes by +4.03 and −3.66 GPa, which is a bulk modulus of 192 GPa.", "The integral of the spin density's size, which is 1.34 μB per atom, changes by −0.13% when squeezed and by +0.14% when stretched, so d ln m/d ln V is 0.07."]}, "run_times": {"this_property": ["r²SCAN relaxation in a fixed cell, 5 runs (10 atoms, 588 k-points, spin-polarised, 1 step): 18 to 22 s each on 16 vCPUs (AMD EPYC), summing to 98 s."]}}